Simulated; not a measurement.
{"formula": "LaCoZn2", "space_group": "Cmcm", "property": "electric field gradients and quadrupole couplings", "method": {"name": "r²SCAN", "program": "dft", "known_error": "In our tests on 74 crystals, none a known magnet or with a U, 83 quadrupole couplings lay typically 10% from the measured ones, but small ones can be far off, and in four salts with nearly degenerate d orbitals Fe's Mössbauer splittings were mostly 1.6 to 3 times too large."}, "notes": ["The gradients are for atoms at rest. Vzz is the tensor's principal value of largest size. A coupling is the size of eQVzz/h, for the isotope's tabulated quadrupole moment Q (Stone, IAEA, INDC(NDS)-0833, 2021).", "The gradients are those of the magnetic state, whose order, uneven filling of the orbitals or slight distortion can give a site a gradient or an asymmetry that the structure's symmetry forbids. Where it makes a site's atoms differ, the largest is given. An NQR line leaves out the hyperfine field of that order, which would split it.", "The remaining notes are on the crystal's structure and ground state.", "r²SCAN puts the magnetic metals Cr, Fe and Co too low in energy beside many of their compounds, so one that has been made can seem unstable, most of all where that element is among its competing phases.", "r²SCAN can give a metal moments that are too large, or that the real one lacks, and can choose the wrong order."], "caution": "Some of these results are doubtful; see the notes after them.", "structure": {"cell": {"a": 3.95, "b": 9.792, "c": 7.676}, "sites": [["La", "4c", 0, 0.0495, 0.25], ["Co", "4c", 0, 0.7941, 0.25], ["Zn", "8f", 0, 0.3331, 0.0485]], "relaxed_in": "r²SCAN", "starting_structure": "a calculated one from the Alexandria database"}, "values": {"sites": {"La": {"Vzz_1e21_V_per_m2": 6.96, "asymmetry": 0.55, "isotope": "139La", "quadrupole_coupling_size_MHz": 34.7, "highest_NQR_line_MHz": 7.19}, "Co": {"Vzz_1e21_V_per_m2": -4.31, "asymmetry": 0.39, "Vzz_axis": "along c", "isotope": "59Co", "quadrupole_coupling_size_MHz": 43.8, "highest_NQR_line_MHz": 9.23}, "Zn": {"Vzz_1e21_V_per_m2": 3.03, "asymmetry": 0.59, "isotope": "67Zn", "quadrupole_coupling_size_MHz": 8.93, "highest_NQR_line_MHz": 2.53}}}, "ground_state": {"method": "r²SCAN", "program": "dft", "energy_above_hull_meV_per_atom": 91, "magnetic_order": "antiferromagnetic", "kind_of_order_is_decided_in_this_method": false}, "notes_on_the_results": {"notes": ["By Löwdin's projections, Co's d orbitals hold 8.03 electrons, and dxy + dx²−y² − (dxz + dyz)/2 − dz² is +0.03, with z along the axis of Vzz. These counts move charge from anions to cations, so they compare only between sites with like neighbours, and to about 0.03 electron. A positive imbalance makes Vzz more positive, but uneven p orbitals, which aren't counted, often outweigh it.", "At La and Zn, a coarser mesh of k-points may change the gradient by up to a quarter, or by 0.04 × 10²¹ V/m² where it is small.", "The remaining notes are on the crystal's structure and ground state.", "The magnetic order is undecided, since the lowest states are too close to rank with confidence."]}, "run_times": {"this_property": ["r²SCAN single point with electric field gradients, 2 runs (16 atoms, spin-polarised): 51 s (300 k-points) and 76 s (650 k-points) on 16 vCPUs (AMD EPYC).", "r²SCAN single point (16 atoms, 320 k-points, spin-polarised): 97 s on 16 vCPUs (Intel Xeon).", "Together these used 60 vCPU-minutes."]}}